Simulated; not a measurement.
{"formula": "Li3LaBi2", "space_group": "P-3m1", "property": "Seebeck coefficient against doping and temperature", "of": {"carriers": "holes"}, "method": {"name": "Boltzmann equation at a constant relaxation time, on r²SCAN's bands with spin–orbit coupling", "program": "The DFT code and BoltzTraP2 26.3.1", "known_error": "In our tests on six undoped semimetals at 300 K, it had the wrong sign in four, and missed the measured coefficients by 9 to 177 μV/K. In later tests with the DFT code on ScAs and WSi₂, whose bands overlap by over 1 eV, it had the right signs, and missed their small coefficients by up to 7 μV/K. In our tests on 18 doped crystals with gaps under 1 eV in r²SCAN, it missed 76 measured coefficients by 24 μV/K in the median, and nine in ten by under 100."}, "notes": ["BoltzTraP2 interpolated the bands from 317 k-points that symmetry leaves distinct, and misses further points near the edges by about 1 meV.", "Each mass is that of one parabolic band with as many holes and the same conductivity or Seebeck coefficient. Those are of the holes alone, and count the undoped crystal's own among them.", "The values without an axis are for grains of all orientations side by side.", "While one sign of carrier conducts, the coefficient depends on how the relaxation time changes with energy, and not on its length. The second set of values has scattering in proportion to the density of states, which in doped crystals missed measurements by more, nearly always falling short, and sometimes had the wrong sign. Among undoped semimetals it had the measured sign in CoSi, NbP, NbAs, TaAs and ScAs, but on r²SCAN's bands not in Fe₂VAl.", "Doping only moves the Fermi level in the static crystal's bands, which is crude at 10²¹ per cm³. Phonon drag and polarons are left out, and whether the crystal can be so doped or so heated isn't calculated.", "The remaining notes are on the crystal's structure and ground state.", "Without spin–orbit coupling, the gap in r²SCAN of a compound of Pb, Bi or Po can be far wider than the real one, as it is in PbTe and Bi₂Te₃.", "With spin–orbit coupling a gap in r²SCAN is usually too narrow, so it needn't be nearer the real one than the gap without."], "caution": "Some of these results are doubtful; see the notes after them.", "structure": {"cell": {"a": 4.733, "c": 7.604}, "sites": [["Li", "1a", 0, 0, 0], ["Li", "2d", "1/3", "2/3", 0.1416], ["La", "1b", 0, 0, 0.5], ["Bi", "2d", "1/3", "2/3", 0.7563]], "relaxed_in": "r²SCAN", "starting_structure": "a measured one from the Crystallography Open Database"}, "values": {"net_doping_per_cm3": [1e+18, 1e+19, 1e+20, 1e+21], "seebeck_coefficient_microvolt_per_K": {"300 K": [-25, 31, 80, 27], "600 K": [-14, 6, 106, 55], "900 K": [-5, 4, 80, 81]}, "seebeck_coefficient_with_scattering_by_density_of_states_microvolt_per_K": {"300 K": [30, 51, 47, 4], "600 K": [46, 52, 71, 10], "900 K": [55, 57, 70, 21]}, "seebeck_coefficient_by_axis_microvolt_per_K": {"a": {"300 K": [-67, -2, 86, 28], "600 K": [-50, -29, 104, 58], "900 K": [-43, -33, 61, 83]}, "c": {"300 K": [40, 76, 72, 23], "600 K": [56, 69, 109, 51], "900 K": [78, 83, 114, 77]}}, "conductivity_over_relaxation_time_1e18_per_ohm_m_s": {"300 K": [2.0, 2.1, 7.8, 60], "600 K": [5.5, 5.5, 8.7, 60], "900 K": [10, 10, 12, 59]}, "conductivity_over_relaxation_time_by_axis_1e18_per_ohm_m_s": {"a": {"300 K": [1.8, 1.8, 6.7, 60], "600 K": [5.4, 5.4, 7.8, 60], "900 K": [10, 10, 11, 59]}, "c": {"300 K": [2.4, 2.7, 10, 60], "600 K": [5.7, 5.9, 10, 60], "900 K": [9.5, 9.7, 13, 60]}}, "undoped_seebeck_coefficient_microvolt_per_K": {"300 K": -31, "600 K": -16, "900 K": -6}, "undoped_seebeck_coefficient_with_scattering_by_density_of_states_microvolt_per_K": {"300 K": 27, "600 K": 45, "900 K": 54}, "undoped_seebeck_coefficient_by_axis_microvolt_per_K": {"a": {"300 K": -73, "600 K": -53, "900 K": -44}, "c": {"300 K": 35, "600 K": 55, "900 K": 78}}, "undoped_conductivity_over_relaxation_time_1e18_per_ohm_m_s": {"300 K": 2.1, "600 K": 5.5, "900 K": 10}, "undoped_conductivity_over_relaxation_time_by_axis_1e18_per_ohm_m_s": {"a": {"300 K": 1.9, "600 K": 5.4, "900 K": 10}, "c": {"300 K": 2.4, "600 K": 5.7, "900 K": 9.5}}, "undoped_carriers_of_each_sign_per_cm3": {"300 K": 1.2e+19, "600 K": 3.7e+19, "900 K": 7.8e+19}, "fermi_level_below_the_valence_band_top_eV": {"300 K": [0.02, 0.04, 0.14, 0.49], "600 K": [0.04, 0.05, 0.12, 0.48], "900 K": [0.05, 0.06, 0.12, 0.46]}, "conductivity_mass_in_electron_masses": {"300 K": [0.34, 0.34, 0.36, 0.47], "600 K": [0.36, 0.36, 0.38, 0.47], "900 K": [0.39, 0.39, 0.4, 0.48]}, "seebeck_mass_in_electron_masses": {"300 K": [0.56, 0.57, 0.61, 0.88], "600 K": [0.61, 0.62, 0.64, 0.94], "900 K": [0.67, 0.67, 0.68, 0.95]}, "highest_power_factor_over_relaxation_time_1e10_W_per_m_K2_s": {"300 K": 5.0, "600 K": 18, "900 K": 39}, "doping_at_that_power_factor_per_cm3": {"300 K": 9e+19, "600 K": 1e+21, "900 K": 1e+21}, "seebeck_coefficient_at_that_power_factor_microvolt_per_K": {"300 K": 85, "600 K": 55, "900 K": 81}, "with_a_coefficient_of_at_least_100_microvolt_per_K": {"highest_power_factor_over_relaxation_time_1e10_W_per_m_K2_s": {"300 K": 4.7, "600 K": 14, "900 K": 33}, "doping_at_that_power_factor_per_cm3": {"300 K": 6e+19, "600 K": 2e+20, "900 K": 5e+20}, "seebeck_coefficient_at_that_power_factor_microvolt_per_K": {"300 K": 100, "600 K": 101, "900 K": 100}}, "overlap_of_these_bands_eV": 0.01}, "ground_state": {"method": "r²SCAN", "program": "dft", "energy_above_hull_meV_per_atom": 0, "magnetic_order": "none"}, "notes_on_the_results": {"notes": ["The undoped crystal's own electrons and holes change the coefficient by 10 μV/K or more up to 10¹⁹ per cm³ at 300 K, up to 10²⁰ at 600 K and up to 10²⁰ at 900 K, and the second set's often at heavier doping and lower temperature too. Those values, of which some even have their sign reversed, hang on the overlap, and on giving electrons and holes the same relaxation time. r²SCAN can close a real gap. HSE06 gives these bands no gap.", "The bands have an overlap of 0.01 eV, against a gap of 0.42 eV without spin–orbit coupling. A narrow gap or an overlap can change much with the method, and these results with it. r²SCAN puts empty f bands too low and filled ones too high, so these results would be unreliable if the narrow f bands of La lay near a band edge, which this calculation doesn't tell.", "Within 0.3 eV of their top, the valence bands have maxima at Γ (one valley) and at Γ (one valley, 0.04 eV lower).", "The undoped values hang on the overlap, and the coefficient above all on the assumption that electrons and holes have the same relaxation time. At 300, 600 and 900 K the two sets disagree even in its sign, so the bands alone don't settle it.", "The highest power factor is sought among the dopings of 10¹⁷ to 10²¹ per cm³ that give the coefficient the carriers' own sign, and leave the Fermi level within 0.5 eV of the overlap. At 600 and 900 K it is still rising at one of those limits. At 300, 600 and 900 K its coefficient is under 100 μV/K in size, so the carriers' own conduction of heat would leave a poor thermoelectric."]}, "run_times": {"this_property": ["r²SCAN+SOC single point with band energies, 3 runs (6 atoms, 144 k-points): from 6 s (bands at 38 k-points) to 16 s (bands at 126 k-points) on 16 vCPUs, summing to 31 s.", "r²SCAN+SOC single point with band energies (6 atoms, 144 k-points, bands at 12 k-points): 8 s on 4 vCPUs (AMD EPYC).", "BoltzTraP2, band interpolation and Boltzmann transport (6 atoms, 5 bands, 317 irreducible k-points): 12 s on 4 vCPUs (AMD EPYC).", "BoltzTraP2, band interpolation and search for valleys (6 atoms, 5 bands, 317 irreducible k-points): 11 s on 4 vCPUs (AMD EPYC).", "Together these used 10 vCPU-minutes."]}}